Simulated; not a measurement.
{"formula": "K8Br4Cl3", "space_group": "C2/m", "property": "a calculation that gave no result", "of": {"calculation": "magnetocrystalline anisotropy", "settings": {"functional": "r2SCAN", "self-consistent": false}}, "method": {"name": "magnetocrystalline anisotropy, for the crystal as relaxed in r²SCAN+rVV10", "program": "dft"}, "notes": ["The remaining notes are on the crystal's structure and ground state.", "r²SCAN+rVV10 can choose the wrong magnetic order, or give one to a crystal that really has none."], "caution": "The crystal's structure or ground state is in some doubt; see the notes after the results.", "structure": {"cell": {"a": 12.85, "b": 12.847, "c": 9.084, "beta": 135.01}, "sites": [["K", "4g", 0, 0.2526, 0], ["K", "4h", 0, 0.2459, 0.5], ["K", "4i", 0.2486, 0, 0.5052], ["K", "4i", 0.2482, 0, 0.9913], ["Br", "2a", 0, 0, 0], ["Br", "2d", 0, 0.5, 0.5], ["Br", "4e", 0.25, 0.25, 0], ["Cl", "2c", 0, 0, 0.5], ["Cl", "4f", 0.25, 0.25, 0.5]], "relaxed_in": "r²SCAN+rVV10", "starting_structure": "a calculated one from the Alexandria database"}, "ground_state": {"method": "r²SCAN+rVV10", "program": "dft", "energy_above_hull_meV_per_atom": 34, "magnetic_order": "ferromagnetic", "kind_of_order_is_decided_in_this_method": false}, "notes_on_the_results": {"notes": ["The anisotropy is not settled, since in r²SCAN the moments shrink to 0.02 μB or less, from 0.02 in the ground state.", "The remaining notes are on the crystal's structure and ground state.", "The magnetic order is undecided, since a rougher run with opposed spins, which are slight within the atomic spheres, ended near or below parallel spins and wasn't followed up.", "In r²SCAN+rVV10, a gap as narrow as this crystal's is often half the real one, or less."]}, "run_times": {"this_calculation": ["r²SCAN single point with force-theorem magnetic anisotropy, stopped by an error (15 atoms, 3×3×3 k-mesh, spin-polarised): 46 s on 16 vCPUs (Intel Xeon).", "r²SCAN single point (15 atoms, 3×3×3 k-mesh, spin-polarised): 25 s on 4 vCPUs (Intel Xeon).", "Together these used 14 vCPU-minutes."]}}